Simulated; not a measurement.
{"formula": "Y2Ag2Se3S", "space_group": "Cm", "property": "Pockels effect", "method": {"name": "r²SCAN perturbation theory for χ⁽²⁾, the Raman tensors, the Born charges and the vibrations at Γ, in a clamped cell at 0 K and at low optical frequency", "program": "The DFT code, with our own scripts for combining those by Veithen, Gonze and Ghosez's formula", "known_error": "In our tests on three crystals whose gaps in r²SCAN are under 1.5 eV, CdSe's r was 0.9 times the measured one, GaAs's 1.4 times, and CuCl's had the wrong sign."}, "notes": ["r is in Voigt's notation, with x, y and z along a, b and c. Symmetry gives the entries that aren't listed, and all change sign in the inverted crystal.", "Each largest value is over all polarisations of the light and directions of the field. The field's sense, which isn't given, is the one that makes r positive, and its parts' signs follow that.", "A field E changes the refractive index n by −n³rE/2.", "The electrons' and the ions' parts are given for the six largest entries only.", "The remaining notes are on the crystal's structure and ground state.", "r²SCAN puts Cu's and Ag's filled d levels too high, so such a compound's gap is typically 0.6 to 1.1 eV too narrow, and can close."], "values": {"largest_r_pm_per_V": 1.94, "largest_n3r_pm_per_V": 37.7, "largest_n3r_over_the_permittivity_along_the_field_pm_per_V": 2.25, "of_the_largest_r": {"light_polarised": "at θ = 15° from z and φ = 0° from x", "field": "along c", "electrons_part_pm_per_V": 0.94, "ions_part_pm_per_V": 1.0, "clamped_permittivity_along_the_field": 16.8, "vibrations_that_give_most": [{"frequency_cm-1": 155, "part_pm_per_V": 1.2, "kinetic_energy": "50% on Se and 45% on Y"}, {"frequency_cm-1": 218, "part_pm_per_V": -0.85, "kinetic_energy": "82% on S and 13% on Y"}, {"frequency_cm-1": 146, "part_pm_per_V": 0.33, "kinetic_energy": "62% on Se, 19% on Y and 18% on Ag"}]}, "r_pm_per_V": {"r33": -1.8, "r11": 1.13, "r42": -0.55, "r53": -0.51, "r23": -0.5, "r31": -0.18, "r62": 0.17, "r51": 0.17, "r13": -0.1, "r21": -0.07}, "electrons_parts_pm_per_V": {"r33": -0.8, "r11": 0.62, "r42": 0.13, "r53": -0.34, "r23": 0.11, "r31": -0.37}, "ions_parts_pm_per_V": {"r33": -1.0, "r11": 0.51, "r42": -0.68, "r53": -0.16, "r23": -0.62, "r31": 0.19}, "refractive_indices_for_light_polarised": {"at θ = 1° from z and φ = 0° from x": 2.683, "at θ = 89° from z and φ = 180° from x": 2.791, "along b": 2.818}}, "structure": {"cell": {"a": 9.388, "b": 9.634, "c": 4.229, "beta": 90.67}, "sites": [["Ag", "4b", 0, 0.249, 0], ["Y", "2a", 0.2373, 0, 0.7561], ["Y", "2a", 0.7524, 0, 0.2], ["Se", "2a", 0.4467, 0, 0.2575], ["Se", "4b", 0.248, 0.2977, 0.7051], ["S", "2a", 0.0462, 0, 0.2429]], "relaxed_in": "r²SCAN", "starting_structure": "a calculated one from the Open Quantum Materials Database"}, "ground_state": {"method": "r²SCAN", "program": "dft", "energy_above_hull_meV_per_atom": 11, "magnetic_order": "none"}, "notes_on_the_results": {"notes": ["The electrons' response keeps r²SCAN's own gap, which is about 1.3 eV on its k-mesh, though a mesh can miss the band edges. The cell is clamped, as above its acoustic resonances, so the part that a piezoelectric strain adds is left out.", "The product n³r is largest for about the same light and field as r.", "The ratio of n³r to the clamped permittivity along the field is largest for about the same light and field as r."]}, "run_times": {"this_property": ["r²SCAN DFPT Raman tensors and χ⁽²⁾ with their ground state (8 atoms, 96 k-points, 324-point k-mesh for the density and further k-points of its own for the field's response): 7.8 min on 16 vCPUs (AMD EPYC).", "r²SCAN DFPT Γ-point phonons, permittivity and Born charges with their ground state (8 atoms, 135 k-points, further k-points of its own for the field's response): 48 s on 16 vCPUs (AMD EPYC).", "Together these used 2.3 vCPU-hours."]}}